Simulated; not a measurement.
{"molecule": "TiCl3(OMe)", "what": "How trichloro(methoxo)titanium ionises, takes up an electron and breaks into ions, in the gas", "formula": "CH3Cl3OTi", "ligands": {"OMe": "methoxo"}, "about": "Each species is calculated as one molecule in vacuum, in its lowest form found. Molecules are chosen to fill series, and some have never been made.", "series": ["The ions of MCl3(OMe), in the gas", "The ions of TiCl3X, in the gas", "The ions of TiClₙ(OMe), in the gas", "The ions of TiCl₄₋ₙ(OMe)ₙ, in the gas", "Ions by the loss of Cl from MCl3(OMe), in the gas", "Ions by the loss of Cl from TiCl3X, in the gas", "Ions by the loss of Cl from TiClₙ(OMe), in the gas", "Ions by the loss of Cl from TiCl₄₋ₙ(OMe)ₙ, in the gas", "Ions by the loss of OMe from MCl3(OMe), in the gas", "Ions by the loss of X from TiCl3X, in the gas", "Ions by the loss of OMe from TiClₙ(OMe), in the gas", "Ions by the loss of OMe from TiCl₄₋ₙ(OMe)ₙ, in the gas"], "method": {"program": "PySCF 2.15.1, with density fitting. Our own code converges most of its orbitals, by direct minimisation, moves the atoms, and does some of its sums in a faster order.", "structures": "Relaxed in ωB97X-D3(BJ) and def2-TZVP (def2-SVP on C and H past 12 atoms), with core potentials beyond Kr, and with diffuse s and p functions for an anion. Differences of its forces gave the harmonic vibrations. Hirshfeld's charges and spins rest on spherical, spin-restricted Hartree–Fock atoms in their ground configurations, with fractional fillings.", "search": "A neutral's shapes, conformers and spins were searched with the learned potential OrbMol-v2, and then with DFT. Each ion was relaxed in its likely spins, first in def2-SVP, from the neutral's structure, from forms that the potential proposed and, with up to 8 atoms, from stretched and bent ones. It's the lowest form that any start reached, even if its bonds changed. Other isomers weren't searched for, and may lie lower.", "energies": "Differences of single points on those structures, with all electrons and scalar relativity (X2C), in x2c-TZVPPall with diffuse s, p and d functions (on H, x2c-TZVPall with a diffuse s). Each electronic state is the lowest found in ωB97X-D3(BJ), and the other methods start from it. Open shells are unrestricted, and so is a singlet where that was found to lower it. The main method is ωB97M-V, whose VV10 term is added after convergence, and B2GP-PLYP is a double hybrid. Each species has the spin that is lowest in ωB97M-V, unless all three other functionals put another lower. PBE0, and r²SCAN more so, tend to spread a hole or an extra electron too widely, which makes such ions too stable. An anion counts only if it holds its electron, in ωB97M-V and at its own structure, since the energy of one that doesn't depends on the basis.", "CCSD(T)": "On BHandHLYP's determinant of the same state, in x2c-QZVPPall with diffuse s to f functions (on H, x2c-TZVPPall with diffuse s and p). The empty orbitals are cut to the natural ones with fillings over about 10⁻⁴, and MP2 adds the rest. The valence is correlated, with the outer core of groups 1 to 12 and the filled d shell of groups 13 and 14. It isn't extrapolated to a complete basis.", "shared_terms": "Every method's value includes the same spin–orbit shift, from two-component X2C with Boettger's screening, in a split-valence basis, with 30% exact and 70% non-collinear Slater exchange, whose spin part is scaled where a transition metal's spin would otherwise change. In tests that scaling itself lowered a state by up to 0.14 eV (2% of an ionisation energy), and which states had it isn't recorded. The shift can also miss much of a degenerate level's lowering, which matters most in small radicals of heavy metals. Adiabatic values and thresholds are for 0 K, with the same unscaled zero-point energies. Vertical ones have none. An affinity is positive where the anion lies below the neutral.", "neutrals_whose_search_was_refined_in_PBE0-D3(BJ)_in_dft": ["TiCl3(OMe)", "TiCl2(OMe)", "TiCl3", "OCH3"]}, "checks_against_measurements": ["On 24 measured vertical ionisation energies of transition metals' compounds (d⁰ and d¹⁰ halides and oxides, metallocenes and two carbonyls), ωB97M-V is off by a mean of 0.22 eV (2.3%), which passes the limit of 5% that was set beforehand, as do its trends. It had no case like this one, so this counts as unchecked.", "On 23 measured adiabatic ionisation energies of transition metals' compounds (small oxides, carbonyls, Cp compounds and three monofluorides), ωB97M-V is off by a mean of 0.22 eV (2.9%), which passes the limit of 5% that was set beforehand, as do its trends. It had no case like this one, so this counts as unchecked.", "On 36 measured adiabatic electron affinities of transition metals' compounds (mostly oxides and carbonyls, with only two halides), ωB97M-V is off by a mean of 0.20 eV (9.8%), which passes the limit of 12% that was set beforehand, as do its trends. It had no case like this one, so this counts as unchecked.", "On 14 measured vertical detachment energies (two thirds of them of metal halides' closed-shell anions), ωB97M-V is off by a mean of 0.13 eV (2.7%), but that is too few to judge. It gave no value for 1 more. Its mean signed error is -2.0%, and its largest is 0.22 eV. Its differences between related molecules are 17% off, and 5 of the 5 that are clearly not zero have the right sign. The other methods' mean errors are PBE0-D3(BJ) 11.1% on 14, r²SCAN-D4 15.0% on 14, B2GP-PLYP-D3(BJ) 5.4% on 14, CCSD(T) 1.2% on 14.", "On 16 measured thresholds of dissociative ionisation (of halomethanes, three hydrides and three carbonyls), ωB97M-V is off by a mean of 0.25 eV (2.1%), which passes the limit of 3% that was set beforehand, as do its trends. It had no case like this one, so this counts as unchecked.", "Vertical affinities and the other thresholds have no check of their own."], "check_of_the_search": "120 of these molecules, of up to 25 atoms, were drawn at random and calculated again from other starts, with twice the search. Of 63 main-group ones, 59 kept their ionisation energies and adiabatic affinity within 0.05 eV (about 0.5% of an ionisation energy), and in 1 a value changed by over 0.2 eV or only one search found the ion. Of 57 with a transition metal, 54 kept their ionisation energies and adiabatic affinity within 0.05 eV (about 0.5% of an ionisation energy), and in none a value changed by over 0.2 eV or only one search found the ion.", "check_in_a_second_code": "Psi4 1.11 repeated ωB97M-V's single points for 56 small molecules drawn at random, from its own first guess and with no search for the electronic state. Of 99 adiabatic ionisation energies and affinities, 88 agree within 0.02 eV (about 0.2% of an ionisation energy, or 1% of an affinity), and 9 differ by over 0.1 eV. In 8 of those Psi4's total energies are the higher, as they would be if it stopped in a higher state. The median difference is 0.3 meV. ", "doubts": ["Some of these results are doubtful; see the notes after them."], "ionisation": {"vertical_ionisation_energy": {"eV": {"ωB97M-V": 11.28, "PBE0-D3(BJ)": 10.88, "r²SCAN-D4": 10.51, "B2GP-PLYP-D3(BJ)": 11.09, "CCSD(T)": 11.26}, "agreement": "They agree on its sign, and span 0.77 eV (7% of ωB97M-V's).", "of_which_eV": {"spin–orbit": -0.02}}, "adiabatic_ionisation_energy": {"eV": {"ωB97M-V": 10.71, "PBE0-D3(BJ)": 10.55, "r²SCAN-D4": 10.5, "B2GP-PLYP-D3(BJ)": 10.66, "CCSD(T)": 10.79}, "agreement": "They agree on its sign, and span 0.29 eV (3% of ωB97M-V's).", "of_which_eV": {"zero-point": -0.01, "spin–orbit": 0.0}}, "the_ion's_relaxation_from_the_neutral's_structure_in_ωB97M-V_eV": -0.58, "the_orbital_that_is_emptied_in_ωB97M-V": {"percent_on": {"Cl 3p": 100}, "rms_radius_Å": 2.3, "without_that_electron_it_is_a": "doublet"}}, "attachment": {"vertical_electron_affinity": {"eV": {"ωB97M-V": 1.65, "PBE0-D3(BJ)": 1.45, "r²SCAN-D4": 1.06, "B2GP-PLYP-D3(BJ)": 1.25, "CCSD(T)": 1.37}, "agreement": "They agree on its sign, and span 0.59 eV (36% of ωB97M-V's).", "of_which_eV": {"spin–orbit": 0.0}}, "adiabatic_electron_affinity": {"eV": {"ωB97M-V": 2.43, "PBE0-D3(BJ)": 2.17, "r²SCAN-D4": 1.81, "B2GP-PLYP-D3(BJ)": 1.99, "CCSD(T)": 2.07}, "agreement": "They agree on its sign, and span 0.62 eV (26% of ωB97M-V's).", "of_which_eV": {"zero-point": 0.05, "spin–orbit": 0.0}}, "anion's_vertical_detachment_energy": {"eV": {"ωB97M-V": 3.03, "PBE0-D3(BJ)": 2.75, "r²SCAN-D4": 2.27, "B2GP-PLYP-D3(BJ)": 2.53, "CCSD(T)": 2.65}, "agreement": "They agree on its sign, and span 0.76 eV (25% of ωB97M-V's).", "of_which_eV": {"spin–orbit": 0.0}}, "the_ion's_relaxation_from_the_neutral's_structure_in_ωB97M-V_eV": -0.73, "the_extra_electron's_orbital_in_the_relaxed_anion_in_ωB97M-V": {"percent_on": {"Ti 3d": 74, "Cl 3p": 15, "beyond the free atoms' filled and partly filled shells": 9}, "rms_radius_Å": 1.3, "without_that_electron_it_is_a": "singlet"}}, "breaking": {"a_threshold_is": "The least energy that an electron has to bring, for two parts at rest in their lowest forms. An ion can appear later than that, since no barrier or rate of breaking is calculated, and attachment happens only at the molecule's resonances, which aren't calculated either. A negative threshold means that the step gives out energy. To break a bond into neutrals or an ion pair, an electron usually has to excite the molecule first, which can take several eV more than the energy given. Only the breaks that are listed were calculated, and another, such as one within a ligand or the loss of H2 or HX, may need less.", "breaks": [{"parts": [{"species": "TiCl2(OMe)", "name": "dichloro(methoxo)titanium", "spins": {"TiCl2(OMe)": "doublet"}, "notes": ["Its ions weren't calculated here."]}, {"species": "Cl", "name": "chlorine atom", "spins": {"Cl": "doublet", "Cl⁺": "triplet", "Cl⁻": "singlet"}, "in_ωB97M-V_eV": {"adiabatic ionisation energy": 12.99, "adiabatic electron affinity": 3.59}}], "thresholds": [{"bond dissociation energy at 0 K": "TiCl3(OMe) → TiCl2(OMe) + Cl", "eV": {"ωB97M-V": 3.79, "PBE0-D3(BJ)": 3.95, "r²SCAN-D4": 4.29, "B2GP-PLYP-D3(BJ)": 4.14, "CCSD(T)": 4.1}, "agreement": "They agree on its sign, and span 0.50 eV (13% of ωB97M-V's).", "of_which_eV": {"zero-point": -0.06, "spin–orbit": -0.04}}, {"dissociative ionisation": "e⁻ + TiCl3(OMe) → TiCl2(OMe) + Cl⁺ + 2 e⁻", "eV": {"ωB97M-V": 16.77, "PBE0-D3(BJ)": 16.92, "r²SCAN-D4": 17.31, "B2GP-PLYP-D3(BJ)": 17.02, "CCSD(T)": 17.0}, "agreement": "They agree on its sign, and span 0.54 eV (3% of ωB97M-V's).", "of_which_eV": {"zero-point": -0.06, "spin–orbit": -0.01}, "dissociation_energy_of_TiCl3(OMe)⁺_into_these_in_ωB97M-V_eV": 6.06}, {"dissociative attachment": "e⁻ + TiCl3(OMe) → TiCl2(OMe) + Cl⁻", "eV": {"ωB97M-V": 0.2, "PBE0-D3(BJ)": 0.43, "r²SCAN-D4": 0.72, "B2GP-PLYP-D3(BJ)": 0.63, "CCSD(T)": 0.58}, "agreement": "They agree on its sign, and span 0.52 eV (260% of ωB97M-V's).", "of_which_eV": {"zero-point": -0.06, "spin–orbit": 0.0}, "dissociation_energy_of_TiCl3(OMe)⁻_into_these_in_ωB97M-V_eV": 2.63}]}, {"parts": [{"species": "TiCl3", "name": "titanium trichloride", "spins": {"TiCl3": "doublet", "TiCl3⁺": "singlet", "TiCl3⁻": "triplet"}, "in_ωB97M-V_eV": {"adiabatic ionisation energy": 9.18, "adiabatic electron affinity": 2.18}}, {"species": "OCH3", "name": "methoxy radical", "spins": {"OCH3": "doublet", "OCH3⁺": "singlet", "OCH3⁻": "singlet"}, "in_ωB97M-V_eV": {"adiabatic ionisation energy, to OCH3⁺ (rearranged)": 7.17, "adiabatic electron affinity": 1.46}, "notes": ["OCH3⁺ has 1 stretched or broken C–H bond (1.89 Å) and 1 new O–H contact at a bonding distance (0.98 Å).", "In the search's def2-SVP, the lowest form with the neutral's bonds is a triplet 3.5 eV higher, which may not be a minimum."]}], "thresholds": [{"bond dissociation energy at 0 K": "TiCl3(OMe) → TiCl3 + OCH3", "eV": {"ωB97M-V": 3.81, "PBE0-D3(BJ)": 3.88, "r²SCAN-D4": 4.16, "B2GP-PLYP-D3(BJ)": 4.29, "CCSD(T)": 4.31}, "agreement": "They agree on its sign, and span 0.50 eV (13% of ωB97M-V's).", "of_which_eV": {"zero-point": -0.16, "spin–orbit": 0.0}}, {"dissociative ionisation": "e⁻ + TiCl3(OMe) → TiCl3⁺ + OCH3 + 2 e⁻", "eV": {"ωB97M-V": 12.99, "PBE0-D3(BJ)": 12.85, "r²SCAN-D4": 12.83, "B2GP-PLYP-D3(BJ)": 13.04, "CCSD(T)": 13.17}, "agreement": "They agree on its sign, and span 0.34 eV (3% of ωB97M-V's).", "of_which_eV": {"zero-point": -0.14, "spin–orbit": 0.0}, "dissociation_energy_of_TiCl3(OMe)⁺_into_these_in_ωB97M-V_eV": 2.28}, {"dissociative ionisation": "e⁻ + TiCl3(OMe) → TiCl3 + OCH3⁺ (rearranged) + 2 e⁻", "eV": {"ωB97M-V": 10.99, "PBE0-D3(BJ)": 11.24, "r²SCAN-D4": 11.6, "B2GP-PLYP-D3(BJ)": 11.46, "CCSD(T)": 11.46}, "agreement": "They agree on its sign, and span 0.61 eV (6% of ωB97M-V's).", "of_which_eV": {"zero-point": -0.05, "spin–orbit": 0.0}, "dissociation_energy_of_TiCl3(OMe)⁺_into_these_in_ωB97M-V_eV": 0.28}, {"dissociative attachment": "e⁻ + TiCl3(OMe) → TiCl3⁻ + OCH3", "eV": {"ωB97M-V": 1.63, "PBE0-D3(BJ)": 1.84, "r²SCAN-D4": 2.32, "B2GP-PLYP-D3(BJ)": 2.29, "CCSD(T)": 2.36}, "agreement": "They agree on its sign, and span 0.73 eV (45% of ωB97M-V's).", "of_which_eV": {"zero-point": -0.19, "spin–orbit": 0.0}, "dissociation_energy_of_TiCl3(OMe)⁻_into_these_in_ωB97M-V_eV": 4.07}, {"dissociative attachment": "e⁻ + TiCl3(OMe) → TiCl3 + OCH3⁻", "eV": {"ωB97M-V": 2.35, "PBE0-D3(BJ)": 2.5, "r²SCAN-D4": 2.77, "B2GP-PLYP-D3(BJ)": 2.79, "CCSD(T)": 2.77}, "agreement": "They agree on its sign, and span 0.44 eV (19% of ωB97M-V's).", "of_which_eV": {"zero-point": -0.19, "spin–orbit": 0.0}, "dissociation_energy_of_TiCl3(OMe)⁻_into_these_in_ωB97M-V_eV": 4.78}, {"ion pair": "e⁻ + TiCl3(OMe) → TiCl3⁻ + OCH3⁺ (rearranged) + e⁻", "eV": {"ωB97M-V": 8.81, "PBE0-D3(BJ)": 9.21, "r²SCAN-D4": 9.76, "B2GP-PLYP-D3(BJ)": 9.46, "CCSD(T)": 9.5}, "agreement": "They agree on its sign, and span 0.95 eV (11% of ωB97M-V's).", "of_which_eV": {"zero-point": -0.08, "spin–orbit": 0.0}}]}], "notes": ["Some or all of the channels that give an ion of TiCl2(OMe) are missing here, and they may need much less than those given."]}, "structures": [{"species": "TiCl3(OMe)", "spin": "singlet", "in_ωB97X-D3(BJ)": {"parts": [{"part": "Ti", "count": 1, "Hirshfeld_charge_e": 0.49}, {"part": "Cl", "count": 3, "distances_Å": {"Ti–Cl": 2.185}, "Hirshfeld_charge_e": -0.15}, {"part": "OMe", "count": 1, "distances_Å": {"Ti–O": 1.714}, "Hirshfeld_charge_e": -0.03}], "angles_degrees": {"Cl–Ti–Cl": [110], "Cl–Ti–O": [108, 109]}, "zero_point_energy_eV": 1.269, "atoms_Å": "Ti 0.000 0.000 0.000; Cl -1.318 -0.265 -1.722; Cl -0.534 1.819 1.084; Cl 2.086 0.095 -0.643; C -0.338 -2.363 2.009; O -0.190 -1.336 1.057; H 0.620 -2.870 2.136; H -0.657 -1.926 2.958; H -1.090 -3.070 1.654"}}, {"species": "TiCl3(OMe)⁺", "spin": "doublet", "⟨S²⟩_in_ωB97M-V": 0.76, "starts_relaxed": {"by the learned potential": 20, "by DFT": 3}, "in_ωB97X-D3(BJ)": {"parts": [{"part": "Ti", "count": 1, "Hirshfeld_charge_e": 0.65, "Hirshfeld_spin": -0.02}, {"part": "Cl", "count": 2, "distances_Å": {"Ti–Cl": 2.268}, "Hirshfeld_charge_e": 0.13, "Hirshfeld_spin": 0.5}, {"part": "Cl", "count": 1, "distances_Å": {"Ti–Cl": 2.126}, "Hirshfeld_charge_e": -0.01, "Hirshfeld_spin": 0.01}, {"part": "OMe", "count": 1, "distances_Å": {"Ti–O": 1.682}, "Hirshfeld_charge_e": 0.11, "Hirshfeld_spin": 0.0}], "angles_degrees": {"Cl–Ti–Cl": [71, 118], "Cl–Ti–O": [114, 115]}, "zero_point_energy_eV": 1.262, "atoms_Å": "Ti 0.000 0.000 0.000; Cl -1.564 0.374 -1.600; Cl -1.002 1.990 0.423; Cl 2.045 0.015 -0.580; C -0.490 -2.333 2.002; O -0.385 -1.222 1.090; H 0.502 -2.765 2.123; H -0.873 -1.946 2.946; H -1.184 -3.050 1.565"}}, {"species": "TiCl3(OMe)⁻", "spin": "doublet", "⟨S²⟩_in_ωB97M-V": 0.75, "starts_relaxed": {"by the learned potential": 20, "by DFT": 2}, "in_ωB97X-D3(BJ)": {"parts": [{"part": "Ti", "count": 1, "Hirshfeld_charge_e": 0.32, "Hirshfeld_spin": 0.9}, {"part": "Cl", "count": 2, "distances_Å": {"Ti–Cl": 2.323}, "Hirshfeld_charge_e": -0.36, "Hirshfeld_spin": 0.04}, {"part": "Cl", "count": 1, "distances_Å": {"Ti–Cl": 2.308}, "Hirshfeld_charge_e": -0.34, "Hirshfeld_spin": 0.01}, {"part": "OMe", "count": 1, "distances_Å": {"Ti–O": 1.825}, "Hirshfeld_charge_e": -0.28, "Hirshfeld_spin": 0.01}], "angles_degrees": {"Cl–Ti–Cl": [108, 111], "Cl–Ti–O": [104, 119]}, "zero_point_energy_eV": 1.222, "atoms_Å": "Ti 0.000 0.000 0.000; Cl -0.791 -1.554 -1.535; Cl -0.478 -0.667 2.157; Cl -1.005 2.041 -0.470; C 2.263 0.669 -1.715; O 1.741 0.254 -0.483; H 2.004 -0.040 -2.512; H 1.872 1.656 -1.995; H 3.357 0.735 -1.651"}}], "notes_on_the_results": {"doubts": ["ωB97M-V is 0.72 eV from CCSD(T) for e⁻ + TiCl3(OMe) → TiCl3⁻ + OCH3 (and over 0.35 eV for the adiabatic electron affinity, the anion's vertical detachment energy and 5 more thresholds), so the main value is unsure.", "CCSD(T) is unsure, since its triples move it by 0.97 eV for e⁻ + TiCl3(OMe) → TiCl3⁻ + OCH3 (and over 0.6 eV for the adiabatic electron affinity, the anion's vertical detachment energy and 5 more thresholds)."]}, "run_times": ["ωB97X-D3(BJ) relaxations of a neutral species, with its vibrations, and its single points in four functionals and with spin–orbit coupling, and its ions at that structure, its Hartree–Fock orbitals and its dipole in small fields, in PySCF (9 atoms): 1,139 s on 8 vCPUs (AMD EPYC).", "CCSD(T) in a quadruple-zeta basis, in PySCF, 13 runs (4 to 9 atoms): 82 to 5,644 s each on 16 vCPUs (AMD EPYC, Intel Xeon).", "search over the ions' shapes, conformers and spins, with the learned potential OrbMol-v2, 3 runs (4 to 9 atoms): 21 to 34 s each on 4 vCPUs (AMD EPYC).", "ωB97X-D3(BJ) relaxations of a cation, with its vibrations, and its single points in four functionals and with spin–orbit coupling, in PySCF (9 atoms): 1,066 s on 8 vCPUs (Intel Xeon).", "ωB97X-D3(BJ) relaxations of an anion, with its vibrations, and its single points in four functionals and with spin–orbit coupling, in PySCF (9 atoms): 1,145 s on 8 vCPUs (AMD EPYC).", "ωB97X-D3(BJ) relaxations of a neutral species, with its vibrations, and its single points in four functionals and with spin–orbit coupling, in PySCF (8 atoms): 694 s on 4 vCPUs (AMD EPYC).", "ωB97X-D3(BJ) relaxations of a neutral species, with its vibrations, and its single points in four functionals and with spin–orbit coupling, and its ions at that structure, its Hartree–Fock orbitals and its dipole in small fields, in PySCF, 3 runs (1 to 5 atoms): 20 to 705 s each on 4 vCPUs (AMD EPYC).", "CCSD(T) in a quadruple-zeta basis, in PySCF, 6 runs (1 to 5 atoms): 6 to 30 s each on 4 vCPUs (AMD EPYC).", "ωB97X-D3(BJ) relaxations of a cation, with its vibrations, and its single points in four functionals and with spin–orbit coupling, in PySCF, 3 runs (1 to 5 atoms): 14 to 594 s each on 4 vCPUs (AMD EPYC).", "ωB97X-D3(BJ) relaxations of an anion, with its vibrations, and its single points in four functionals and with spin–orbit coupling, in PySCF, 3 runs (1 to 5 atoms): 13 to 838 s each on 4 vCPUs (AMD EPYC)."]}